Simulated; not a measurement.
{"formula": "Cs2AgSbCl6", "space_group": "Fm-3m", "property": "relaxed structure and ground state", "method": {"name": "B3LYP", "program": "dft", "in_general": "The crystal is relaxed with density functional theory in a plane-wave PAW code, using B3LYP, a hybrid functional that was fitted to molecules, with a fifth of exact exchange, with spin. DFT starts from a learned potential's guess (PET-MAD or PET-OMat) where that lies near the starting structure, and from the starting structure too where the guess goes far. A few collinear magnetic orders are tried wherever a moment survives, and the relaxation keeps the starting symmetry unless such an order lowers it. All this is at 0 K, for perfectly ordered crystals, without zero-point energy, spin–orbit coupling, a Hubbard U or long-range dispersion forces. Here r²SCAN relaxes each crystal first and searches its magnetic orders. B3LYP then relaxes it again on a coarser k-mesh, and its energy is corrected to the usual mesh by the change that r²SCAN shows between the two. In HSE06, where we tested it, that leaves an error of about 2 meV per atom in an insulator, and up to 20 in a metal. Where both functionals give a crystal no moments and a gap of over 0.15 eV, and r²SCAN shows that the coarser mesh displaces its structure, that is corrected in the same way."}, "structure": {"cell": {"a": 10.995}, "sites": [["Cs", "8c", 0.25, 0.25, 0.25], ["Ag", "4a", 0, 0, 0], ["Sb", "4b", 0.5, 0.5, 0.5], ["Cl", "24e", 0.2557, 0, 0]], "relaxed_in": "B3LYP", "starting_structure": "a measured one from the Crystallography Open Database", "before_relaxation": {"space_group": "Fm-3m", "cell": {"a": 10.664}, "sites": [["Cs", "8c", 0.25, 0.25, 0.25], ["Ag", "4a", 0, 0, 0], ["Sb", "4b", 0.5, 0.5, 0.5], ["Cl", "24e", 0.2537, 0, 0]]}}, "values": {"volume_Å3_per_atom": 33.23, "density_g_per_cm3": 3.54, "band_gap_eV": 2.77, "least_direct_gap_eV": 3.69, "magnetic_order": "none"}, "measured": ["Measured at 213 K: a = 10.664 Å (Tran et al., Materials Horizons, 2017; COD 1546185). The relaxed volume is 9.6% larger. In the measured cell, the relaxed fractional coordinates put every atom within 0.03 Å of its measured place."], "notes_on_the_results": {"notes": ["Relaxed Cs₂AgSbCl₆: space group Fm-3m, 10 atoms in the primitive cell, 33.23 Å³ per atom, 3.54 g/cm³", "Neighbours: Cs has 12 Cl at 3.89 Å [CsCl₁₂ cuboctahedron]. Ag has 6 Cl at 2.81 Å [AgCl₆ octahedron]. Sb has 6 Cl at 2.69 Å [SbCl₆ octahedron]. Cl has 1 Sb at 2.69 Å, 1 Ag at 2.81 Å (Sb–Cl–Ag 180°) and 4 Cs at 3.89 Å.", "Elemental Sb couldn't be calculated in B3LYP, so there is no formation energy.", "Magnetism: no moments.", "r²SCAN had relaxed the crystal to 30.71 Å³ per atom.", "Band gap (B3LYP): 2.77 eV, indirect, from X to L. The least direct gap is 3.69 eV, at a point near k = (0.75, 0.5, 0.25). On this structure r²SCAN's gap is 1.82 eV, and its least direct gap is 2.71 eV. Here k is in the reciprocal axes of the conventional cell."]}, "run_times": {"this_calculation": ["r²SCAN single point, 4 runs (10 atoms): from 4 s (16 k-points) to 9 s (3×3×3 k-mesh, spin-polarised) on 4 vCPUs, summing to 25 s.", "r²SCAN relaxation (10 atoms, 3×3×3 k-mesh, 3 steps): 8 s on 4 vCPUs (Intel Xeon).", "B3LYP relaxation (10 atoms, 16 k-points, 5 steps): 30 s on 16 vCPUs (Intel Xeon).", "r²SCAN single point with band energies, 3 runs (10 atoms, 3×3×3 k-mesh): from 9 s (bands at 22 k-points) to 16 s (bands at 15 k-points) on 4 vCPUs (Intel Xeon), summing to 34 s.", "B3LYP single point with band energies (10 atoms, 3×3×3 k-mesh, bands at 3 k-points): 13 s on 16 vCPUs (AMD EPYC).", "Together these used 16 vCPU-minutes."]}}